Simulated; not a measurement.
{"formula": "Nb3PSe3", "space_group": "P6_3/m", "property": "electric field gradients and quadrupole couplings", "method": {"name": "r²SCAN", "program": "dft", "known_error": "In our tests on 74 crystals, 83 quadrupole couplings of various elements lay typically 10% from the measured ones, and within 25% four times in five, though small ones can be far off."}, "notes": ["The gradients are for atoms at rest. Vzz is the tensor's principal value of largest size. A coupling is the size of eQVzz/h, for the isotope's tabulated quadrupole moment Q (Stone, IAEA, INDC(NDS)-0833, 2021)."], "caution": "Some of these results are doubtful; see the notes after them.", "values": {"sites": {"Nb": {"Vzz_1e21_V_per_m2": -2.9, "asymmetry": 0.49, "Vzz_axis": "at right angles to c", "isotope": "93Nb", "quadrupole_coupling_size_MHz": 22.4, "highest_NQR_line_MHz": 3.66}, "P": {"Vzz_1e21_V_per_m2": -0.2, "asymmetry": 0.0}, "Se": {"Vzz_1e21_V_per_m2": 4.58, "asymmetry": 0.84}}}, "structure": {"cell": {"a": 9.963, "c": 3.441}, "sites": [["Nb", "6h", 0.4996, 0.1278, 0.25], ["P", "2c", "1/3", "2/3", 0.25], ["Se", "6h", 0.3391, 0.2878, 0.25]], "relaxed_in": "r²SCAN", "starting_structure": "a guess, made by putting other elements into another crystal's structure, and relaxing or resizing it with learned potentials"}, "ground_state": {"method": "r²SCAN", "program": "dft", "energy_above_hull_meV_per_atom": 4, "magnetic_order": "none"}, "notes_on_the_results": {"notes": ["By Löwdin's projections, Nb's d orbitals hold 4.28 electrons, and dxy + dx²−y² − (dxz + dyz)/2 − dz² is −0.01, with z along the axis of Vzz. These counts move charge from anions to cations, so they compare only between sites with like neighbours, and to about 0.03 electron. A positive imbalance makes Vzz more positive, but uneven p orbitals, which aren't counted, often outweigh it.", "At P and Se, a coarser mesh of k-points may change the gradient by up to a quarter, or by 0.04 × 10²¹ V/m² where it is small.", "Where the asymmetry is near 1, Vzz's sign and axis say little."]}, "run_times": {"this_property": ["r²SCAN single point with electric field gradients, 2 runs (14 atoms): 8 s (350 k-points) and 19 s (931 k-points) on 16 vCPUs (AMD EPYC).", "r²SCAN single point (14 atoms, 350 k-points): 12 s on 16 vCPUs (AMD EPYC).", "Together these used 10 vCPU-minutes."]}}